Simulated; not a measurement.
{"formula": "MoFeSn", "space_group": "F-43m", "property": "elastic stiffness", "method": {"name": "r²SCAN, from the stresses under strains of about 1% with the atoms relaxed, at 0 K", "program": "dft", "known_error": "In our tests of r²SCAN on semiconductors and insulators without moments, the bulk modulus was typically 6% from the measured one (167 crystals), and the shear modulus 4%, mostly too high (57). The strained cells have tetrahedra with Blöchl's correction."}, "notes": ["The constants are the independent ones, in Voigt's notation.", "The first three moduli are a polycrystal's, as Hill's means of Reuss's and Voigt's bounds, and they give the sound speeds and the Debye temperature. The hydrostatic bulk modulus is a single crystal's, in the limit of zero pressure. The minimum conductivity is Cahill's estimate of what vibrations alone would carry in the same solid fully disordered, at high temperature, and isn't the crystal's.", "An elastically stable crystal can still have unstable vibrations.", "The values leave out spin–orbit coupling.", "The remaining notes are on the crystal's structure and ground state.", "r²SCAN puts the magnetic metals Cr, Fe and Co too low in energy beside many of their compounds, so one that has been made can seem unstable, most of all where that element is among its competing phases.", "In an intermetallic compound, boride, carbide or silicide of a transition metal, the gap in r²SCAN can be too wide as well as too narrow."], "values": {"bulk_modulus_GPa": 188, "shear_modulus_GPa": 63.8, "young_modulus_GPa": 172, "poisson_ratio": 0.35, "elastically_stable": true, "elastic_constants_GPa": {"C11": 336, "C12": 114, "C44": 43.3}, "density_g_per_cm3": 9.0, "hydrostatic_bulk_modulus_GPa": 188, "bulk_modulus_bounds_GPa": [188, 188], "shear_modulus_bounds_GPa": [57.3, 70.3], "universal_anisotropy_index": 1.1, "bulk_over_shear_modulus": 2.95, "young_moduli_along_x_y_z_GPa": [278, 278, 278], "linear_compressibilities_along_x_y_z_per_TPa": [1.77, 1.77, 1.77], "longitudinal_sound_speed_km_per_s": 5.51, "transverse_sound_speed_km_per_s": 2.66, "mean_sound_speed_km_per_s": 2.99, "debye_temperature_K": 349, "minimum_lattice_thermal_conductivity_W_per_m_K": 0.92}, "structure": {"cell": {"a": 5.844}, "sites": [["Mo", "4a", 0, 0, 0], ["Fe", "4c", 0.25, 0.25, 0.25], ["Sn", "4b", 0.5, 0.5, 0.5]], "relaxed_in": "r²SCAN", "starting_structure": "a calculated one from the Open Quantum Materials Database"}, "ground_state": {"method": "r²SCAN", "program": "dft", "energy_above_hull_meV_per_atom": 228, "magnetic_order": "none"}, "run_times": {"this_property": ["r²SCAN relaxation in a fixed cell for the elastic constants, 2 runs (3 atoms, 18×18×18 k-mesh, 4 steps): 15 to 17 s each on 16 vCPUs (Intel Xeon)."]}}